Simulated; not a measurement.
{"formula": "Sr3WO6", "space_group": "Cc", "property": "Seebeck coefficient against doping and temperature", "of": {"carriers": "holes"}, "method": {"name": "Boltzmann equation at a constant relaxation time, on r²SCAN's bands with spin–orbit coupling", "program": "The DFT code and BoltzTraP2 26.3.1", "known_error": "In our only tests with gaps over 1 eV in r²SCAN, on three oxides and TiCoSb, whose gaps reach 2.2 eV, it fell short of all 14 measured coefficients, typically by a third. Our checks add no k-points between the lines that a note describes, so a value can occasionally be off by several times what they show, above all where many bands cross near an edge, as in a supercell."}, "notes": ["Each mass is that of one parabolic band with as many holes and the same conductivity or Seebeck coefficient.", "The values without an axis are for grains of all orientations side by side. In so low a symmetry the axes are the conductivity's principal ones, which are found anew at each doping and temperature.", "While one sign of carrier conducts, the coefficient depends on how the relaxation time changes with energy, and not on its length. The second set of values has scattering in proportion to the density of states, which in doped crystals missed measurements by more, nearly always falling short, and sometimes had the wrong sign.", "Doping only moves the Fermi level in the static crystal's bands, which is crude at 10²¹ per cm³. Phonon drag and polarons are left out, and whether the crystal can be so doped or so heated isn't calculated.", "The remaining notes are on the crystal's structure and ground state.", "In a wide-gap oxide of Ti, V, Nb, Ta, Mo or W, the gap in r²SCAN is typically 0 to 15% below the measured edge of absorption, by our tests."], "caution": "Some of these results are doubtful; see the notes after them.", "values": {"net_doping_per_cm3": [1e+18, 1e+19, 1e+20, 1e+21], "seebeck_coefficient_microvolt_per_K": {"300 K": [737, 539, 340, 131], "600 K": [787, 589, 390, 193], "900 K": [837, 638, 440, 245]}, "seebeck_coefficient_with_scattering_by_density_of_states_microvolt_per_K": {"300 K": [727, 529, 331, 132], "600 K": [778, 580, 382, 183], "900 K": [821, 622, 424, 228]}, "seebeck_coefficient_by_axis_microvolt_per_K": {"best conducting": {"300 K": [735, 537, 337, 129], "600 K": [788, 590, 392, 196], "900 K": [839, 640, 442, 248]}, "second": {"300 K": [732, 533, 334, 139], "600 K": [791, 592, 394, 194], "900 K": [839, 640, 442, 246]}, "third": {"300 K": [747, 548, 349, 125], "600 K": [782, 583, 384, 187], "900 K": [831, 632, 434, 239]}}, "conductivity_over_relaxation_time_1e18_per_ohm_m_s": {"300 K": [0.00066, 0.0066, 0.065, 0.54], "600 K": [0.00038, 0.0038, 0.038, 0.34], "900 K": [0.00028, 0.0028, 0.028, 0.26]}, "conductivity_over_relaxation_time_by_axis_1e18_per_ohm_m_s": {"best conducting": {"300 K": [0.00095, 0.0094, 0.093, 0.76], "600 K": [0.00054, 0.0054, 0.054, 0.48], "900 K": [0.0004, 0.004, 0.04, 0.37]}, "second": {"300 K": [0.00052, 0.0052, 0.051, 0.44], "600 K": [0.00032, 0.0032, 0.031, 0.28], "900 K": [0.00023, 0.0023, 0.023, 0.22]}, "third": {"300 K": [0.00052, 0.0052, 0.051, 0.42], "600 K": [0.00029, 0.0029, 0.029, 0.25], "900 K": [0.00021, 0.0021, 0.02, 0.19]}}, "fermi_level_below_the_valence_band_top_eV": {"300 K": [-0.19, -0.13, -0.07, 0.0], "600 K": [-0.41, -0.29, -0.17, -0.04], "900 K": [-0.65, -0.47, -0.29, -0.1]}, "conductivity_mass_in_electron_masses": {"300 K": [43, 43, 43, 52], "600 K": [73, 74, 74, 84], "900 K": [100, 100, 100, 110]}, "seebeck_mass_in_electron_masses": {"300 K": [6.6, 6.6, 6.5, 5.0], "600 K": [4.9, 4.9, 4.8, 4.5], "900 K": [4.8, 4.8, 4.7, 4.7]}, "highest_power_factor_over_relaxation_time_1e10_W_per_m_K2_s": {"300 K": 1.2, "600 K": 1.2, "900 K": 1.6}, "doping_at_that_power_factor_per_cm3": {"300 K": 5e+20, "600 K": 1e+21, "900 K": 1e+21}, "seebeck_coefficient_at_that_power_factor_microvolt_per_K": {"300 K": 203, "600 K": 193, "900 K": 245}, "gap_of_these_bands_eV": 3.48}, "structure": {"cell": {"a": 10.074, "b": 17.693, "c": 10.182, "beta": 108.66}, "sites": [["Sr", "4a", 0, 0.0674, 0], ["Sr", "4a", 0.0606, 0.259, 0.8729], ["Sr", "4a", 0.0664, 0.1046, 0.3821], ["Sr", "4a", 0.1001, 0.4251, 0.4006], ["Sr", "4a", 0.3269, 0.4051, 0.124], ["Sr", "4a", 0.335, 0.2645, 0.6063], ["Sr", "4a", 0.3382, 0.0918, 0.1838], ["Sr", "4a", 0.4192, 0.223, 0.9697], ["Sr", "4a", 0.4344, 0.0756, 0.5438], ["W", "4a", 0.2027, 0.0846, 0.7504], ["W", "4a", 0.2052, 0.4179, 0.7557], ["W", "4a", 0.2107, 0.2542, 0.2606], ["O", "4a", 0.0429, 0.382, 0.6104], ["O", "4a", 0.049, 0.0235, 0.7591], ["O", "4a", 0.0768, 0.156, 0.6282], ["O", "4a", 0.0905, 0.4148, 0.8762], ["O", "4a", 0.0923, 0.1701, 0.1723], ["O", "4a", 0.1028, 0.3165, 0.1215], ["O", "4a", 0.1184, 0.2708, 0.393], ["O", "4a", 0.1503, 0.4805, 0.1982], ["O", "4a", 0.2006, 0.137, 0.9156], ["O", "4a", 0.2052, 0.0276, 0.5826], ["O", "4a", 0.2728, 0.316, 0.8165], ["O", "4a", 0.3098, 0.4119, 0.6287], ["O", "4a", 0.3197, 0.1755, 0.3923], ["O", "4a", 0.3421, 0.333, 0.3598], ["O", "4a", 0.3403, 0.0122, 0.8515], ["O", "4a", 0.3435, 0.2375, 0.1661], ["O", "4a", 0.3542, 0.4579, 0.9083], ["O", "4a", 0.3646, 0.1434, 0.7425]], "relaxed_in": "r²SCAN", "starting_structure": "a calculated one from the Materials Project"}, "ground_state": {"method": "r²SCAN", "program": "dft", "energy_above_hull_meV_per_atom": 0, "magnetic_order": "none"}, "notes_on_the_results": {"notes": ["The holes are so heavy that they may hop rather than move in bands, which the calculation assumes.", "The bands have a gap of 3.48 eV, against a gap of 3.53 eV without spin–orbit coupling.", "Within 0.3 eV of their top, the valence bands have maxima at Γ (one valley, shared by 2 bands), at the zone-boundary point k = (0.5, 0.5, 0) (one valley, 0.13 eV lower), at Γ (one valley, 0.14 eV lower), at Γ (one valley, 0.17 eV lower) and further off at other points. Here k is in the reciprocal axes of the conventional cell. Valleys with a barrier of under 15 meV between them count as one. Where two bands cross, the interpolation can make the crossing look like a valley.", "The sums count the calculated bands' states within 1.2 eV of the band edges, with BoltzTraP2's limit on the Fermi function's argument (fd._FD_XMAX) set to 60. For the second set, our script finds the mean squared velocity at each energy in bins of 0.005 meV, on up to eight randomly shifted k-meshes.", "BoltzTraP2 interpolated the bands from 212 k-points that symmetry leaves distinct, and misses further points near the edges by about 1 meV. The crystal's lattice planes lie up to 9.6 Å apart, so each k-point near a band edge was put on a line of 16 across the zone, at right angles to those planes. As a check, the sums were repeated with lines of half as many, and with a Fourier series that is smoother from one line to the next, each time with other random shifts. That changes the given tables of Seebeck coefficients and conductivities by 3% or less, with a coefficient's size taken as at least 86 μV/K and at most 500.", "The highest power factor is sought among the dopings of 10¹⁷ to 10²¹ per cm³ that give the coefficient the carriers' own sign, and leave the Fermi level within 0.5 eV of the gap. At 600 and 900 K it is still rising at one of those limits."]}, "run_times": {"this_property": ["r²SCAN+SOC single point with band energies, 2 runs (60 atoms, 18 k-points): 3.9 min (bands at 22 k-points) and 6.5 min (bands at 64 k-points) on 16 vCPUs (AMD EPYC).", "r²SCAN+SOC single point with band energies, 2 runs (60 atoms, 18 k-points, bands at 84 k-points): 10 to 15 min each on 16 vCPUs (Intel Xeon).", "BoltzTraP2, band interpolation and Boltzmann transport, 3 runs (60 atoms, 120 bands): from 37 s (108 irreducible k-points) to 49 s (212 irreducible k-points) on 4 vCPUs (Intel Xeon), summing to 2.2 min.", "BoltzTraP2, band interpolation and search for valleys (60 atoms, 120 bands, 50 irreducible k-points): 3 s on 4 vCPUs (AMD EPYC).", "Together these used 9.5 vCPU-hours."]}}